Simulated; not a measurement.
{"formula": "LiH", "space_group": "Fm-3m", "property": "effective masses", "method": {"name": "r²SCAN without spin–orbit coupling or phonons, as the bare bands' conductivity masses, averaged over each edge's carriers at 300 K", "program": "The DFT code and BoltzTraP2 26.3.1", "known_error": "In our tests against HSE06 with spin–orbit coupling, r²SCAN's mean masses were 8% off for the electrons of 12 semiconductors and 13% off for the holes of nine, which were mostly too light."}, "notes": ["The distance to the next band is the least at one k-point, among the states within 0.1 eV of the edge.", "The remaining notes are on the crystal's structure and ground state.", "The gap in r²SCAN is typically 20 to 30% too narrow, by our tests."], "caution": "The crystal's structure or ground state is in some doubt; see the notes after the results.", "values": {"electron_mass_mₑ": 0.31, "electron_density_of_states_mass_mₑ": 1.0, "effective_density_of_conduction_states_at_300_K_per_cm3": 2.7e+19, "conduction_bottom_at": "X", "distance_to_the_next_conduction_band_eV": "over 5", "hole_mass_mₑ": 0.5, "hole_density_of_states_mass_mₑ": 3.0, "effective_density_of_valence_states_at_300_K_per_cm3": 1.3e+20, "valence_top_at": "X", "distance_to_the_next_valence_band_eV": "over 3"}, "structure": {"cell": {"a": 4.005}, "sites": [["Li", "4a", 0, 0, 0], ["H", "4b", 0.5, 0.5, 0.5]], "relaxed_in": "r²SCAN", "starting_structure": "a measured one, of the deuterated compound, from the Crystallography Open Database"}, "ground_state": {"method": "r²SCAN", "program": "dft", "energy_above_hull_meV_per_atom": 0, "magnetic_order": "none"}, "notes_on_the_results": {"notes": ["Electrons, whose edge lies at X: 0.31 mₑ in all directions. Their density-of-states mass, with all bands and valleys, is 1.04 mₑ. At the edge's own wavevector, the next band lies 8.11 eV higher. Among the states within 0.1 eV of the edge, that vertical distance falls to about 7.24 eV.", "Holes, whose edge lies at X: 0.50 mₑ in all directions. Their density-of-states mass, with all bands and valleys, is 3.00 mₑ. At the edge's own wavevector, the next band lies 45.52 eV lower. Among the states within 0.1 eV of the edge, that vertical distance falls to about 45.42 eV.", "The remaining notes are on the crystal's structure and ground state.", "Its volume ends 5% smaller than in the measured structure from which it began, which is beyond the usual error."]}, "run_times": {"this_property": ["r²SCAN single point with band energies, 6 runs (2 atoms, 8×8×8 k-mesh): from 3 s (bands at 252 k-points) to 4 s (bands at 320 k-points) on 4 vCPUs (AMD EPYC), summing to 23 s.", "BoltzTraP2, band interpolation and Boltzmann transport (2 atoms, 2 bands, 522 irreducible k-points): 2.1 min on 4 vCPUs (AMD EPYC).", "Together these used 9.9 vCPU-minutes."]}}